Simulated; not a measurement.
{"material": "amorphous Ti₃₈Zr₃₄Ta₂₈ oxide", "nominal_atomic_percent": {"O": 68.15, "Ta": 8.92, "Ti": 12.1, "Zr": 10.83}, "how_its_cells_were_made": "The learned potential PET-MAD-S 1.6 cooled 6 melts of about 100 atoms (starting temperature 4000 to 4400 K) at 89 to 97 K/ps, with its pressure corrected to DFT's, to 45% of their starting temperature, and then to 300 K in a few ps. VASP, in r²SCAN+rVV10 without spin, then relaxed each glass's atoms and volume at 0 K. Springs kept the hot anions from pairing. So fast a quench leaves more disorder than a real glass has, and the composition may really crystallise or unmix.", "cell": "Number 2 of 6. One cell's values scatter about the glass's.", "atoms_in_the_cell": {"O": 69, "Ta": 10, "Ti": 12, "Zr": 10}, "structure": {"method": "A learned potential's quench, last relaxed in r²SCAN+rVV10 by our DFT code.", "cubic_cell_side_angstrom": 10.845, "positions_angstrom": {"O": [[4.56, 10.41, 6.34], [5.04, 5.06, 6.23], [2.42, 0.58, 8.75], [0.57, 5.83, 2.81], [9.97, 0.14, 8.79], [0.12, 4.48, 0.54], [10.01, 9.69, 6.48], [0.35, 8.23, 1.7], [9.16, 5.47, 9.52], [1.27, 2.15, 1.59], [0.19, 0.62, 4.03], [7.59, 8.88, 2.45], [9.39, 1.98, 0.82], [6.04, 4.0, 9.36], [0.56, 4.73, 8.29], [7.28, 7.01, 5.51], [9.08, 5.1, 6.66], [10.55, 3.09, 3.26], [8.85, 0.33, 2.73], [4.34, 6.25, 10.44], [2.78, 7.85, 1.21], [0.06, 10.52, 1.19], [8.0, 6.28, 3.15], [2.17, 1.75, 5.91], [9.07, 2.94, 8.92], [5.4, 4.52, 3.53], [4.0, 1.76, 1.77], [1.19, 2.63, 9.76], [2.91, 3.87, 0.7], [5.64, 6.73, 2.22], [3.16, 8.98, 9.75], [9.23, 1.43, 5.82], [7.06, 6.42, 8.3], [0.24, 2.15, 7.37], [7.34, 9.8, 5.09], [10.7, 7.35, 7.63], [3.39, 10.79, 4.14], [2.49, 4.09, 3.2], [5.07, 10.84, 8.82], [9.1, 7.74, 0.57], [7.7, 4.19, 4.5], [2.67, 10.63, 0.95], [6.92, 3.12, 7.12], [2.52, 9.19, 6.72], [0.57, 8.93, 9.74], [6.29, 0.7, 2.4], [4.0, 2.45, 9.71], [4.26, 2.26, 7.14], [4.91, 7.93, 5.34], [4.31, 2.56, 4.27], [5.26, 9.96, 0.54], [6.71, 1.35, 10.42], [4.44, 7.28, 7.87], [6.42, 8.05, 10.33], [2.08, 6.24, 6.34], [4.78, 9.06, 2.95], [7.5, 3.13, 1.98], [2.01, 8.15, 4.15], [8.21, 10.35, 0.38], [0.62, 4.2, 5.57], [9.87, 8.83, 3.6], [6.05, 1.34, 5.46], [6.49, 9.03, 7.61], [8.56, 8.62, 9.04], [5.31, 4.18, 1.17], [7.4, 0.61, 7.89], [3.22, 4.51, 8.51], [7.34, 5.65, 0.57], [10.26, 6.61, 4.97]], "Ta": [[8.0, 6.88, 10.2], [10.2, 9.05, 8.28], [3.39, 9.08, 5.06], [3.64, 5.77, 7.2], [10.51, 1.35, 2.19], [6.89, 4.84, 2.31], [0.19, 5.69, 6.67], [4.36, 4.43, 10.38], [1.64, 9.12, 0.47], [9.3, 9.27, 1.68]], "Ti": [[0.45, 7.49, 3.46], [6.45, 10.65, 6.4], [9.38, 1.44, 7.79], [3.91, 1.24, 5.44], [10.62, 3.9, 9.76], [8.54, 5.82, 4.88], [4.03, 3.48, 2.54], [7.63, 1.35, 1.19], [0.93, 4.16, 2.23], [4.75, 10.8, 2.09], [6.14, 7.44, 7.02], [3.44, 9.96, 8.32]], "Zr": [[6.43, 7.94, 3.66], [5.77, 2.04, 8.62], [2.26, 2.44, 7.96], [9.31, 10.42, 4.78], [2.61, 1.69, 0.18], [5.99, 3.41, 5.27], [7.85, 4.51, 8.21], [4.74, 7.89, 0.82], [6.79, 10.03, 9.76], [0.25, 2.29, 5.28]]}}, "density": {"method": "The volume that VASP's r²SCAN+rVV10 gave after the learned potential's quench.", "known_error": "It was 4% from the measured density (root mean square) in 45 oxide glasses and dense films.", "g_per_cm3": 5.73}, "thermal_conductivity": {"method": "Calculated by the harmonic theory of Allen and Feldman, in r²SCAN+rVV10 without spin, by our plane-wave PAW DFT code. That relaxed the cell's atoms again at its volume, to 0.003 eV/Å, and found its force constants by perturbation theory, at 500 eV and Γ. They were interpolated to 4×4×4 wavevectors, with the long-ranged forces of the Born charges. A mode's diffusivity sums its couplings to the others by the heat flux, and we gave that sum's delta function a Gaussian's standard deviation of 1.1 meV, which is four spacings of the lower half of the modes. The modes have Bose–Einstein statistics, and the structure is frozen at every temperature. Anharmonicity, the long free paths of sound waves, any electrons' heat and a film's interfaces are left out.", "known_error": "It usually reads low, and it failed its check on films. For about 55 bulk oxide glasses at room temperature, it gave a median 0.8 of the measured value, and 0.65 to 1.1 for eight in ten. About a quarter of those were measured as diffusivities, which we multiplied by our own heat capacities. For 19 oxide and nitride films the median was 0.8 too, but that range was 0.5 to 1.6, and it predicted the changes between one laboratory's films no better than assuming none. In–Zn and In–Ga–Zn oxides read 0.45 to 0.75, and no oxide of Hf or Zr could be checked. Other temperatures are nearly unchecked, and the cold values can be much lower still, as Si₃N₄'s was at 100 K.", "cautions": ["Some of these results are doubtful; see the notes after them."], "at_300_k_w_per_m_k": 0.905, "along_x_y_and_z_at_300_k_w_per_m_k": [0.853, 0.985, 0.877], "by_temperature_w_per_m_k": {"100 K": 0.431, "150 K": 0.609, "200 K": 0.74, "250 K": 0.835, "300 K": 0.905, "400 K": 0.993, "500 K": 1.04, "600 K": 1.07}, "notes_on_the_results": {"cautions": ["In this cell, some interpolated modes away from Γ are imaginary, and are left out."]}}, "dielectric_response": {"method": "Perturbation theory in r²SCAN+rVV10 by our DFT code, on a shifted 2×2×2 mesh, with the ions' part from the harmonic modes at Γ. One soft mode can dominate that part in a cell.", "known_error": "These weren't themselves checked against measurements. In 356 oxide cells both constants were a median 2% above those of a method in VASP, whose static constant erred by about 25% against measured oxides. That one was 1.6 to 1.8 times too high for five of nine films with much La or Zr, and only 0.4 to 0.6 of the four highest measured constants, those of Nb₂O₅, SrTa₂O₆, LaLuO₃ and a bismuth borate.", "electronic_dielectric_constant": 4.8, "static_dielectric_constant": 24.7, "mean_born_charges_e": {"O": -2.59, "Ta": 6.36, "Ti": 5.12, "Zr": 5.36}}, "run_times": ["r²SCAN+rVV10 relaxation, perturbation theory with a field and Allen–Feldman sums in our DFT code (101 atoms): 582 s on 16 vCPUs (AMD EPYC)."]}